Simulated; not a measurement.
{"series": "Loss of Cl from GeClₙH₄₋ₙ as a radical, in the gas", "what_changes": "the number of Cl ligands, n", "about": "These values are gathered from the members' own records, and the series may have further members that aren't given here. A pair of members is compared in the methods that have both. The methods disagree on it if two put it in opposite orders, each by more than any stated margin, and it's otherwise too close to tell if one is within that margin. Signs are counted likewise. A percentage is null where the mean size is within the margin. Agreement between methods doesn't show that they're right.", "quantities": [{"quantity": "the reaction's enthalpy at 298 K, in kJ/mol", "methods_and_checks": ["Single points, in Gaussian bases, on PBE0-D3(BJ) structures, with shared vibrational and spin–orbit terms. CCSD(T) is in a triple-zeta basis, with MP2's correction to quadruple zeta. A member may never have been made. The check that follows covers only the members that are marked as within it. On 36 measured main-group bond enthalpies (nearly all to H, halogens or alkyls, and none of them to Ga or In), ωB97M-V is off by a mean of 10 kJ/mol (3.1%), and passes the marks that were set beforehand."], "members": [{"member": "GeH3Cl", "note": "It's within the check.", "ωB97M-V": 400.2, "PBE0-D3(BJ)": 398.0, "r²SCAN-D4": 395.4, "ωB97M(2)": 402.3, "CCSD(T)": 395.7}, {"member": "GeH2Cl2", "note": "It's within the check.", "ωB97M-V": 396.5, "PBE0-D3(BJ)": 394.1, "r²SCAN-D4": 392.2, "ωB97M(2)": 400.9, "CCSD(T)": 395.6}, {"member": "GeCl4", "note": "It's within the check.", "ωB97M-V": 367.5, "PBE0-D3(BJ)": 362.4, "r²SCAN-D4": 359.3, "ωB97M(2)": 374.8, "CCSD(T)": 371.3}], "agreement": {"margin": 4.0, "all methods": {"on_each_member's_sign": {"agree": 3, "disagree": 0}, "on_each_pair's_order": {"agree": 2, "disagree": 0, "too_close_to_tell": 1}}, "PBE0-D3(BJ) against ωB97M-V": {"on_each_member's_sign": {"agree": 3, "disagree": 0}, "on_each_pair's_order": {"agree": 2, "disagree": 0, "too_close_to_tell": 1}, "mean_difference": -3.23, "mean_absolute_difference_as_percent_of_the_mean_size": 0.8, "mean_absolute_difference_in_changes_between_members_as_percent_of_their_mean_size": 8.9}, "r²SCAN-D4 against ωB97M-V": {"on_each_member's_sign": {"agree": 3, "disagree": 0}, "on_each_pair's_order": {"agree": 2, "disagree": 0, "too_close_to_tell": 1}, "mean_difference": -5.77, "mean_absolute_difference_as_percent_of_the_mean_size": 1.5, "mean_absolute_difference_in_changes_between_members_as_percent_of_their_mean_size": 11.9}, "ωB97M(2) against ωB97M-V": {"on_each_member's_sign": {"agree": 3, "disagree": 0}, "on_each_pair's_order": {"agree": 2, "disagree": 0, "too_close_to_tell": 1}, "mean_difference": 4.6, "mean_absolute_difference_as_percent_of_the_mean_size": 1.2, "mean_absolute_difference_in_changes_between_members_as_percent_of_their_mean_size": 15.9}, "CCSD(T) against ωB97M-V": {"on_each_member's_sign": {"agree": 3, "disagree": 0}, "on_each_pair's_order": {"agree": 2, "disagree": 0, "too_close_to_tell": 1}, "mean_difference": -0.533, "mean_absolute_difference_as_percent_of_the_mean_size": 0.8, "mean_absolute_difference_in_changes_between_members_as_percent_of_their_mean_size": 25.4}}}, {"quantity": "the length of the bond that breaks, in Å", "methods_and_checks": ["Relaxed in PBE0-D3(BJ), in the DFT code. On 33 measured gas-phase bond lengths, PBE0-D3(BJ) is off by a mean of 0.009 Å (0.5%), and passes the marks that were set beforehand."], "members": [{"member": "GeH3Cl", "PBE0-D3(BJ)": 2.154}, {"member": "GeH2Cl2", "PBE0-D3(BJ)": 2.137}, {"member": "GeCl4", "PBE0-D3(BJ)": 2.113}]}]}